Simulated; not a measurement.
{"subject": "Diffusion of one Mg adatom at a B step (with a triangular microfacet) of Os(0001)", "series": ["Adatoms at a B step (with a triangular microfacet) of Os(0001), in which the adatom changes", "Mg adatoms at a B step (with a triangular microfacet) of metals' close-packed faces, in which the substrate's metal changes"], "substrate": "The cell has Os₁₀₈ and one adatom, in 8.19 × 19.40 Å at 90°, and is 24.8 Å high. It was cut from the hcp crystal (a = 2.731 Å in r²SCAN+rVV10, and r²SCAN+rVV10's c/a of 1.578), with close-packed rows along x, and its lowest 54 atoms are held. The slab is the vicinal (1 0 -1 8) face, whose straight steps have no kinks and lie only four or five rows apart. The clean slab was relaxed in each semilocal method, also from one random shake, which found nothing lower by over 0.02 eV. No other reconstruction was tried, whatever the real face does.", "method": {"r²SCAN+rVV10": "Plane-wave PAW in the DFT code, with a cutoff of 570 eV (the middle of a smooth one), 4 × 2 k-points shifted off Γ, Gaussian smearing of 0.15 eV extrapolated to zero, and a dipole correction. Sites and saddles were run without spin, unless a test of each found a lower magnetic state. Each site and saddle is converged to 0.03 eV/Å on DFT's own forces, and each saddle's DFT curvature along its path is negative or nearly zero, unless a doubt says otherwise. Forces had an SCF tolerance of 1e-6 eV an atom, which is looser than the default. Each energy had the default, and the program's search for lower electronic states.", "PBEsol": "Converged in the same way at its own lattice constant (-0.1%), with a cutoff of 420 eV. Its points began at r²SCAN+rVV10's, and it had no search of its own for other sites or paths.", "RPBE": "Converged in the same way at its own lattice constant (+1.2%), with a cutoff of 420 eV. Its points began at r²SCAN+rVV10's, and it had no search of its own for other sites or paths.", "search": "The learned potential PET-MAD-S v1.6.0 and then PET-OMAD-S v1.0.0, corrected to this case's 43 r²SCAN+rVV10 points, proposed the structures. From 19 unlike places it found 7 sites and traced 7 paths between sites, and 3 exchanges with one surface atom, of which DFT followed the lowest if it came within about 0.6 eV of the hops. Every energy here is DFT's, but which sites a saddle joins, and the stability of each point in other directions, rest on that corrected potential. An exchange that DFT didn't follow can still end far below the adatom's lowest site.", "left_out": "The energies have no zero-point or thermal part, and no spin–orbit coupling. The cell is neutral, and the surface has no defects but those named."}, "known_errors": ["Against 5 measured barriers along steps, r²SCAN+rVV10's median error is 35% (0.27 eV), and against 10 measured Ehrlich–Schwoebel barriers it is 0.15 eV (120% of their mean size), with 0.68 eV the worst. PBEsol's are 39% and 136%, and RPBE's 30% and 98%. Always guessing the median measured value would err by 18% and 0.05 eV (44%), so both miss our marks. It was noticed afterwards that one measured descent probably counts from a trap at the step's brink. Counted so, r²SCAN+rVV10's median error falls to 0.10 eV (85%), which still misses. Real steps have kinks, at which descent can be easier. On flat faces, mostly of metals, r²SCAN+rVV10's barriers have a median error of 26% against 87 measurements, which misses our mark of 20%.", "Against 26 measured adsorption energies of metal atoms, nearly all on metals, r²SCAN+rVV10's median error is 26% (0.53 eV; always guessing the measured median gives 15%), and it binds too strongly in 21. That misses our mark of 10%.", "A harder search from other starts, begun on another potential, was made for 7 random cases of this sort (1 slower one had not ended, and may do worse). It changed none of 27 barriers by over 0.03 eV, and 1 more had a value in only one of the searches. Rearranged structures are only met by chance, and it met one over 0.1 eV below the usual search's lowest in none of those cases.", "In 4 random cases at steps, one more layer with a finer k-mesh and more vacuum changed barriers by a mean of 0.02 eV (4% of their mean size) and at most 0.05 eV, and adsorption energies by a mean of 0.01 eV (1% or less of their mean size) and at most 0.01 eV. It changed one case's Ehrlich–Schwoebel barriers by more, from +0.09 to -0.06 eV by a hop, and from -0.07 to -0.16 by exchange. Wider terraces weren't tried. "], "meanings": "An adsorption energy is from the clean slab and the free atom, and is negative where the atom binds. The terrace's hop runs along the step, between the first and second rows behind the edge's own. A barrier for descending counts from the lowest site at the brink, or from the terrace's if the brink has none. An Ehrlich–Schwoebel barrier is the descent's saddle less that of the terrace's hop. In an exchange the adatom takes the place of an atom of the edge, and pushes it out to the step's foot. Exchange on the terrace and along the foot isn't covered, though on some (100) faces it is the terrace's easier move.", "doubts": ["Some of these results are doubtful; see the notes after them."], "energies_eV": {"barrier for hopping on the terrace": {"r²SCAN+rVV10": 0.099, "PBEsol": 0.094, "RPBE": 0.086}, "barrier for hopping along the step's foot": {"r²SCAN+rVV10": 0.254, "PBEsol": 0.28, "RPBE": 0.253}, "barrier for descending by a hop": {"r²SCAN+rVV10": 0.514, "PBEsol": 0.494, "RPBE": 0.425}, "Ehrlich–Schwoebel barrier, by a hop": {"r²SCAN+rVV10": 0.576, "PBEsol": 0.527, "RPBE": 0.451}, "energy at the step's foot, from the terrace": {"r²SCAN+rVV10": -0.43, "PBEsol": -0.483, "RPBE": -0.408}, "adsorption energy at the step's foot": {"r²SCAN+rVV10": -3.186, "PBEsol": -3.087, "RPBE": -2.415}}, "agreement_between_methods": ["The barrier for hopping along the step's foot spans 0.027 eV among these 3 methods, or 10% of their mean size.", "The adsorption energy at the step's foot spans 0.771 eV among these 3 methods, or 27% of their mean size.", "They agree on the sign of each energy that more than one of them gives."], "rates_per_second": {"about": "At 25, 100, 250 and 400 °C, for crossing one copy of that saddle from the site that its barrier counts from, by transition-state theory with no tunnelling or recrossing. Every method takes r²SCAN+rVV10's prefactors, which treat the adatom alone, on a held slab, as a quantum harmonic oscillator. The prefactors haven't been checked against measurements, and an error of 0.1 eV in a barrier changes a rate 49-fold at 25 °C and 5.6-fold at 400 °C.", "hopping on the terrace": {"prefactor": "2.6e12, 2.6e12, 2.6e12, 2.6e12 (from vibrations of 3.5, 3.5 and 8.8 THz at the site, and 4.8 and 8.9 THz across the saddle)", "note": "The barrier is under 3 kT from 100 °C in PBEsol and RPBE, and from 250 °C in r²SCAN+rVV10. The motion is then no longer by separate hops, and the rate is only a scale.", "r²SCAN+rVV10": "5.4e10, 1.2e11, 2.9e11, 4.7e11", "PBEsol": "6.6e10, 1.4e11, 3.2e11, 5.1e11", "RPBE": "9.0e10, 1.8e11, 3.8e11, 5.8e11", "fastest_over_slowest": "1.7, 1.5, 1.3, 1.3"}, "hopping along the step's foot": {"prefactor": "2.5e12, 2.5e12, 2.5e12, 2.5e12 (from vibrations of 3.3, 5.6 and 7.7 THz at the site, and 7.2 and 7.8 THz across the saddle)", "r²SCAN+rVV10": "1.3e8, 9.3e8, 9.0e9, 3.2e10", "PBEsol": "4.6e7, 4.2e8, 5.1e9, 2.0e10", "RPBE": "1.3e8, 9.6e8, 9.2e9, 3.2e10", "fastest_over_slowest": "2.9, 2.3, 1.8, 1.6"}, "descending by a hop": {"prefactor": "3.2e12, 3.1e12, 3.1e12, 3.1e12 (from vibrations of 2.9, 3.7 and 8.6 THz at the site, and 3.8 and 7.6 THz across the saddle)", "r²SCAN+rVV10": "6.5e3, 3.6e5, 3.5e7, 4.4e8", "PBEsol": "1.4e4, 6.6e5, 5.4e7, 6.2e8", "RPBE": "2.1e5, 5.7e6, 2.5e8, 2.0e9", "fastest_over_slowest": "32, 16, 7.2, 4.6"}}, "sites_and_saddles_in_r²SCAN+rVV10": {"terrace site": {"nearest_neighbours_A": "2 Os at 2.68, 1 Os at 2.71", "distance_beyond_the_edge's_row_A": -3.82, "height_over_the_edge's_row_A": 2.17, "most_displaced_atom_of_the_slab": "Os, by 0.05 Å", "adatom's_Bader_charge_e": 1.32, "adatom's_Hirshfeld_moment_muB": 0.0, "change_in_the_work_function_eV": -0.66, "atoms_around_the_adatom_A": "Mg 0.00 0.00 0.00; Os 1.40 -0.32 -2.26; Os -1.40 -0.32 -2.26; Os 0.00 2.07 -1.74; Os 0.00 -2.58 -2.79; Os 2.73 2.04 -1.75; Os -2.73 2.04 -1.75"}, "saddle on the terrace": {"energy_over_the_terrace_site_eV": 0.099, "nearest_neighbours_A": "1 Os at 2.60, 1 Os at 2.63", "distance_beyond_the_edge's_row_A": -3.38, "height_over_the_edge's_row_A": 2.2, "most_displaced_atom_of_the_slab": "Os, by 0.06 Å", "adatom's_Bader_charge_e": 1.31, "adatom's_Hirshfeld_moment_muB": 0.0, "change_in_the_work_function_eV": -0.7, "adatom's_rough_share_of_the_motion_along_the_path": 0.99, "atoms_around_the_adatom_A": "Mg 0.00 0.00 0.00; Os -0.63 -0.76 -2.41; Os 0.79 1.66 -1.88; Os -1.96 1.61 -1.87; Os 2.13 -0.72 -2.38; Os -0.60 3.80 -1.40; Os -3.34 -0.71 -2.40"}, "site at the brink": {"energy_over_the_terrace_site_eV": 0.161, "nearest_neighbours_A": "2 Os at 2.69, 1 Os at 2.72", "distance_beyond_the_edge's_row_A": -1.55, "height_over_the_edge's_row_A": 2.2, "most_displaced_atom_of_the_slab": "Os, by 0.05 Å", "adatom's_Bader_charge_e": 1.28, "adatom's_Hirshfeld_moment_muB": 0.0, "change_in_the_work_function_eV": -0.72, "atoms_around_the_adatom_A": "Mg 0.00 0.00 0.00; Os 1.40 -0.21 -2.29; Os -1.40 -0.21 -2.29; Os 0.00 2.04 -1.80; Os 0.00 -2.51 -2.80; Os 2.73 2.00 -1.80; Os -2.73 2.00 -1.80"}, "saddle of the descent by a hop": {"energy_over_the_terrace_site_eV": 0.675, "nearest_neighbours_A": "2 Os at 2.67", "distance_beyond_the_edge's_row_A": 1.24, "height_over_the_edge's_row_A": 1.95, "most_displaced_atom_of_the_slab": "Os, by 0.04 Å", "adatom's_Bader_charge_e": 1.06, "adatom's_Hirshfeld_moment_muB": 0.0, "change_in_the_work_function_eV": -0.63, "adatom's_rough_share_of_the_motion_along_the_path": 1.0, "atoms_around_the_adatom_A": "Mg 0.00 0.00 0.00; Os -1.40 -0.76 -2.15; Os 1.40 -0.76 -2.15; Os 0.00 -2.93 -2.65; Os 0.00 0.63 -3.91; Os 4.10 -0.77 -2.17"}, "site at the step's foot": {"energy_over_the_terrace_site_eV": -0.43, "nearest_neighbours_A": "1 Os at 2.76, 2 Os at 2.81, 2 Os at 2.89", "distance_beyond_the_edge's_row_A": 2.54, "height_over_the_edge's_row_A": 0.2, "most_displaced_atom_of_the_slab": "Os, by 0.06 Å", "adatom's_Bader_charge_e": 1.42, "adatom's_Hirshfeld_moment_muB": 0.0, "change_in_the_work_function_eV": -0.28, "atoms_around_the_adatom_A": "Mg 0.00 0.00 0.00; Os 0.00 -1.04 -2.56; Os 1.39 1.28 -2.09; Os -1.39 1.28 -2.09; Os -1.38 -2.42 -0.74; Os 1.38 -2.42 -0.74; Os -2.73 -1.02 -2.50; Os 2.73 -1.02 -2.50; Os 0.00 3.60 -1.59"}, "saddle along the step's foot": {"energy_over_the_terrace_site_eV": -0.176, "nearest_neighbours_A": "1 Os at 2.58, 1 Os at 2.62, 2 Os at 3.09", "distance_beyond_the_edge's_row_A": 2.54, "height_over_the_edge's_row_A": 0.3, "most_displaced_atom_of_the_slab": "Os, by 0.09 Å", "adatom's_Bader_charge_e": 1.4, "adatom's_Hirshfeld_moment_muB": 0.0, "change_in_the_work_function_eV": -0.32, "adatom's_rough_share_of_the_motion_along_the_path": 0.99, "atoms_around_the_adatom_A": "Mg 0.00 0.00 0.00; Os 0.00 1.34 -2.21; Os 0.00 -2.49 -0.82; Os -1.36 -1.00 -2.58; Os 1.36 -1.00 -2.58; Os -2.73 1.28 -2.19; Os 2.73 1.28 -2.19; Os -2.72 -2.42 -0.84; Os 2.72 -2.42 -0.84"}}, "clean_surface": {"work_function_eV": {"r²SCAN+rVV10": 5.12, "PBEsol": 5.12, "RPBE": 4.86}}, "free_atom": {"moment_muB": {"r²SCAN+rVV10": 0.0, "PBEsol": 0.0, "RPBE": 0.0}}, "notes_on_the_results": {"doubts": ["The search in r²SCAN+rVV10 ended with a site or path that DFT hadn't converged and that might change a barrier."]}, "run_times": ["r²SCAN+rVV10 relaxation of a bulk metal in the DFT code (2 atoms): 18 s on 8 vCPUs (AMD EPYC).", "r²SCAN+rVV10 relaxation of a clean slab (108 atoms): 79 s on one H100.", "search for sites and paths on the learned potential PET-MAD-S v1.6.0 (109 atoms): 562 s on 8 vCPUs (AMD EPYC).", "r²SCAN+rVV10 single points that steer the search in the DFT code, 4 runs (109 atoms): 12 to 35 s each on one H100.", "search for sites and paths on the learned potential PET-OMAD-S v1.0.0, corrected to the DFT points so far, 5 runs (109 atoms): 180 to 761 s each on 8 vCPUs (AMD EPYC, Intel Xeon).", "r²SCAN+rVV10 points that settle a minimum, and its search for lower states, in the DFT code, 5 runs (109 atoms): 91 to 135 s each on one H100.", "r²SCAN+rVV10 points that settle a saddle, and its search for lower states, in the DFT code, 3 runs (109 atoms): 100 to 224 s each on one H100.", "r²SCAN+rVV10 single point of a clean slab, with the search for lower states, in the DFT code (108 atoms): 69 s on one H100.", "r²SCAN+rVV10 states of a free atom in the DFT code (1 atoms): 65 s on 8 vCPUs (AMD EPYC).", "r²SCAN+rVV10 single points for the adatom's vibrations in the DFT code, 6 runs (109 atoms): 35 to 57 s each on one H100.", "PBEsol relaxation of a bulk metal in the DFT code (2 atoms): 9 s on 8 vCPUs (AMD EPYC).", "PBEsol relaxation of a clean slab, 2 runs (108 atoms): 11 to 28 s each on one H100.", "PBEsol single point of a clean slab, with the search for lower states, in the DFT code (108 atoms): 27 s on one H100.", "PBEsol states of a free atom in the DFT code (1 atoms): 6 s on 8 vCPUs (AMD EPYC).", "PBEsol points that settle a minimum, and its search for lower states, in the DFT code, 3 runs (109 atoms): 31 to 40 s each on one H100.", "PBEsol points that settle a saddle, and its search for lower states, in the DFT code, 3 runs (109 atoms): 37 to 49 s each on one H100.", "RPBE relaxation of a bulk metal in the DFT code (2 atoms): 9 s on 8 vCPUs (AMD EPYC).", "RPBE relaxation of a clean slab, 2 runs (108 atoms): 10 to 28 s each on one H100.", "RPBE single point of a clean slab, with the search for lower states, in the DFT code (108 atoms): 32 s on one H100.", "RPBE states of a free atom in the DFT code (1 atoms): 7 s on 8 vCPUs (AMD EPYC).", "RPBE points that settle a minimum, and its search for lower states, in the DFT code, 3 runs (109 atoms): 33 to 44 s each on one H100.", "RPBE points that settle a saddle, and its search for lower states, in the DFT code, 3 runs (109 atoms): 44 to 101 s each on one H100."]}